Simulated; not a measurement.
{"formula": "LiZn(CO3)(OH)", "space_group": "Pmn2_1", "property": "electronic permittivity and Born charges", "method": {"name": "HSE06 perturbation theory, with the ions held, on the structure from r²SCAN", "program": "dft", "known_error": "In our tests of HSE06 on 19 crystals without moments, the electronic permittivity was typically 2% from the measured one, and at worst 35% too low, but no tested crystal was molecular or hydrogen-bonded."}, "notes": ["The indices and the reflectance, at normal incidence, hold well below the gap and above the vibrations, and the polarisability is by Clausius and Mossotti's relation. A single permittivity is a mean over directions, and the single index and the reflectance follow from the mean electronic permittivity. The principal indices are listed lowest first, and the birefringence is their spread.", "Tensors have x along a and y in the plane of a and b, and a Born tensor is that of the atom at its site's listed position, with a row for each direction of the field. An element's sites are numbered in the structure's order.", "The structure's stability wasn't tested in HSE06.", "The remaining notes are on the crystal's structure and ground state.", "The gap in r²SCAN is typically 20 to 30% too narrow, by our tests."], "values": {"electronic_permittivity": 2.42, "refractive_index": 1.56, "principal_refractive_indices": [1.482, 1.555, 1.629], "birefringence": 0.148, "reflectance_below_the_gap": 0.047, "electronic_polarisability_Å3_per_formula_unit": 6.4, "electronic_permittivity_tensor": [[2.2, 0, 0], [0, 2.65, 0], [0, 0, 2.42]], "born_charges_e": [{"site": "Li", "mean": 1.06, "tensor": [[0.98, 0, 0], [0, 0.99, -0.1], [0, 0.01, 1.22]]}, {"site": "Zn", "mean": 2.04, "tensor": [[2.07, 0, 0], [0, 2.49, -0.06], [0, 0.03, 1.55]]}, {"site": "H", "mean": 0.6, "tensor": [[0.25, 0, 0], [0, 0.46, 0.27], [0, 0.3, 1.08]]}, {"site": "C", "mean": 2.01, "tensor": [[0.47, 0, 0], [0, 3.24, 0.03], [0, 0.13, 2.33]]}, {"site": "O1", "mean": -1.41, "tensor": [[-0.64, 0, 0], [0, -2.23, 0.45], [0, 0.28, -1.36]]}, {"site": "O2", "mean": -1.46, "tensor": [[-1.65, 0, 0], [0, -1.3, -0.08], [0, -0.11, -1.43]]}, {"site": "O3", "mean": -1.47, "tensor": [[-0.6, 0, 0], [0, -2.38, -0.48], [0, -0.43, -1.43]]}, {"site": "O4", "mean": -1.37, "tensor": [[-0.88, 0, 0], [0, -1.28, -0.06], [0, -0.03, -1.96]]}]}, "structure": {"cell": {"a": 3.305, "b": 5.292, "c": 9.531}, "sites": [["Li", "2a", 0, 0.1668, 0], ["Zn", "2a", 0, 0.4295, 0.338], ["H", "2a", 0, 0.6283, 0.029], ["C", "2a", 0, 0.9413, 0.2715], ["O", "2a", 0, 0.1485, 0.1996], ["O", "2a", 0, 0.5258, 0.9436], ["O", "2a", 0, 0.728, 0.2079], ["O", "2a", 0, 0.9549, 0.4061]], "relaxed_in": "r²SCAN", "starting_structure": "a calculated one from the Open Quantum Materials Database"}, "ground_state": {"method": "r²SCAN", "program": "dft", "energy_above_hull_meV_per_atom": 0, "magnetic_order": "none"}, "run_times": {"this_property": ["HSE06 single point (16 atoms, 16 k-points): 12 s on 16 vCPUs (AMD EPYC).", "HSE06 DFPT permittivity and Born charges with their ground state (16 atoms, 16 k-points, further k-points of its own for the field's response): 47 s on 16 vCPUs (AMD EPYC).", "Together these used 16 vCPU-minutes."]}}